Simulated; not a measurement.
{"formula": "Gd2Ni2In", "space_group": "Cmmm", "property": "surface energy and work function", "of": {"face": "(1 1 0)", "termination": "Gd, with Ni at 0.61 Å beneath it as cut"}, "method": {"name": "r²SCAN on a slab", "program": "dft", "known_error": "In our r²SCAN tests on four faces of Fe and Ni, work functions were 0.25 to 1.0 eV too low, and Fe's mean surface energy matched measurement; other magnets' are untested."}, "notes": ["The slab was started in the crystal's magnetic order, and no other was tried at the face.", "The surface stress is rough: in our test on one face of a metal, it went from 0.8 to 1.9 N/m with the mesh and the thickness.", "The moments are sizes, for each element's outermost atoms, however deep those lie. Each is within a sphere whose radius is about 0.4 of its atom's shortest bond, so a change in that bond at the face changes the value by that alone.", "The cut breaks 14.5 Gd–In (3.33 Å), 14.5 Gd–Ni (2.84 Å) and 3.6 Ni–Ni (2.42 Å) bonds per nm², for the two new faces together.", "The slab is bare and stoichiometric. A learned potential (PET-OMat, with Tb for Gd) chose its cut and starting positions, from which r²SCAN relaxed it. A reconstruction may have been missed, and no other thickness was tried.", "The remaining notes are on the crystal's structure and ground state.", "r²SCAN can choose the wrong magnetic order in a metal."], "caution": "The crystal's structure or ground state is in some doubt; see the notes after the results.", "structure": {"cell": {"a": 3.902, "b": 14.232, "c": 3.727}, "sites": [["Gd", "4i", 0, 0.1375, 0], ["Ni", "4j", 0, 0.3004, 0.5], ["In", "2c", 0.5, 0, 0.5]], "relaxed_in": "r²SCAN", "starting_structure": "a calculated one from the Materials Project", "slab": {"atoms": 30, "thickness_A": 11.3, "surface_cell": {"a": 7.45, "b": 8.27, "gamma": 116.8}}}, "values": {"surface_energy_J_per_m2": 1.4, "work_function_eV": 2.88, "tensile_surface_stress_averaged_over_directions_N_per_m": 1.2, "outer_atoms_move_out_from_slab_middle_A": {"Gd": -0.13}, "moment_within_spheres_of_topmost_atoms_μB": {"Gd": 7.04}, "their_moment_within_spheres_in_the_crystal_μB": {"Gd": 7.09}}, "ground_state": {"method": "r²SCAN", "program": "dft", "energy_above_hull_meV_per_atom": 0, "magnetic_order": "antiferromagnetic"}, "notes_on_the_results": {"notes": ["Another cut of this face gives 1.49 J/m².", "The remaining notes are on the crystal's structure and ground state.", "Learned potentials relaxed some other structures of this formula and put them higher, and DFT didn't calculate them, so one may still be lower."]}, "run_times": {"this_property": ["The learned potential PET-OMat, first guess at the structure, which DFT may not use (10 atoms): 10 s on 4 vCPUs (AMD EPYC).", "The learned potential PET-OMat, screening and relaxations of candidate slabs, 3 runs (at most 96 atoms): from 38 s (1 face) to 1.7 min (12 faces) on 16 vCPUs, summing to 3.2 min.", "r²SCAN relaxation in a fixed cell (20 atoms, 50 k-points, spin-polarised, cell with vacuum, 5 steps): 6.4 min on 4 vCPUs (Intel Xeon 6975P-C).", "r²SCAN relaxation in a fixed cell, 5 runs (spin-polarised, cell with vacuum, 5 steps): from 68 s (40 atoms, 30 k-points) to 11 min (60 atoms, 15 k-points) on 16 vCPUs, summing to 24 min.", "r²SCAN single point, 9 runs (spin-polarised): from 72 s (20 atoms, 112 k-points, cell with vacuum) to 11 min (60 atoms, 32 k-points, cell with vacuum) on 16 vCPUs, summing to 36 min.", "r²SCAN single point, 2 runs (spin-polarised): 9 s (40 atoms, 56 k-points, cell with vacuum) and 11 s (20 atoms, 560 k-points) on one H100 GPU.", "Together these used 17 vCPU-hours and 20 s of an H100.", "These runs were for 6 cuts of its faces together."]}}